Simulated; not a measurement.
{"material": "amorphous SiO₂/largely crystalline HfO₂ with an oxide layer of 50% P and 50% Zr", "family": "dipole layers between amorphous silica and largely crystalline hafnia", "design": {"dopant": "Zr", "codopant": "P", "share": 50}, "added_cations_1e14_per_cm2": {"P": 3.63, "Zr": 3.63}, "method": "Learned potentials made this structure. NEP89 quenched the two films, and PET-MAD relaxed them, and then, with every mass set to 25 u, melted the middle of the stack at 5000 K, held it at 3200 K for 4.5 ps, cooled it to 1400 K in 9 ps and then to 100 K, and relaxed it. r²SCAN at 500 eV (PAW, Γ point, dipole correction) then relaxed it for up to 12 steps, towards 0.12 eV/Å. Atoms tagged 0 stayed where the potentials put them, and those tagged 2 moved as one body. The undoped stacks' and crystalline oxides' values were calculated beforehand in the DFT code, with the same PAW files. A threshold shift is the vacuum step of a blank, which is the same stack with a layer of HfO₂, less this stack's. In trials with P alone, no chain of bonds joined the silica to the hafnia in 3 of 16 cells. The shift of such a cell is that of two separate faces with the oxide between them, and not of a bonded gate stack.", "check_against_measurements": "This method missed its check: for six elements, differences between mean shifts were 0.32 V off, where 0.25 was allowed and predicting no change gives 0.44. That supports a large change's direction, and not its size. The other quantities are unchecked. No measured shift was compared for P. No measured shift was compared for Zr.", "limits": "There is no silicon channel, gate metal or fixed charge, and the layer was put at the interface by hand. The potentials have no explicit long-range electrostatics. PET-MAD's energies favour large dipoles more than r²SCAN's do, so it probably exaggerates differences between layers. The slab's free faces can set its gap. The melt's height is fixed by an assumed volume for each oxide, which the added thickness mostly repeats.", "note": "This is one small glass. Its step scatters from glass to glass by 0.6 to 1.2 V, depending on the layer, so only the mean of many is a prediction. A state's shares are as the DFT code divides it among the atoms, and another division would give other shares.", "zero_of_the_shifts": "The blank only adds HfO₂ to HfO₂, which should shift nothing, yet its vacuum step lies 0.26 ± 0.05 V from that of the stack with no layer, for an unknown cause. So the zero of these shifts is unsure by about that much, and those from the blank were mostly more negative than the measured ones.", "threshold_shift_of_all_cells_V": {"mean": -0.347, "standard_error": 0.082, "cells": 127, "mean_from_the_stack_with_no_layer": -0.082}, "r2SCAN": {"vacuum_step_hafnia_less_silica_eV": -1.012, "slab_gap_eV": 3.928, "highest_filled_state_shares": {"O": 0.96, "Si": 0.0, "Hf": 0.04, "Zr": 0.0, "P": 0.0}, "lowest_empty_state_shares": {"O": 0.41, "Si": 0.0, "Hf": 0.55, "Zr": 0.04, "P": 0.0}, "threshold_shift_V": -0.339, "largest_force_left_eV_per_angstrom": 0.049, "dopants": {"P": {"effective_coordination_number": 3.95, "oxygen_bond_angstrom": 1.536, "share_of_its_oxygens_on_Si": 0.07, "share_of_its_oxygens_on_Hf": 0.53}, "Zr": {"effective_coordination_number": 4.62, "oxygen_bond_angstrom": 2.035, "share_of_its_oxygens_on_Si": 0.18, "share_of_its_oxygens_on_Hf": 0.53}}, "Si_O_Si_bridges": 46, "oxygens_on_one_Si": 4, "O_O_bonds": 0}, "structure_from_the_learned_potentials": {"cell_angstrom": [10.5, 10.5, 30.0], "elements": "O O O O Si O O Si O Si O Si O O O O O Si Si O O Si Si Si O Si O O O Si O O O Si Si O O O Si O Si O O Si O Si O O Si O O O O O Si O O O O O O Si O Si Si O O O Si O O Si O O Hf O O O O O Hf O Hf Hf O O O Hf Hf O Hf Hf O O Hf Hf O O O O O O O O O Hf O O Hf Hf O O O O O O O Hf O O O Hf Hf Hf O Hf Hf O O O Hf O O O Hf O O O Hf O Hf O Hf O O Zr O O P O O O O Zr O O P O O P P O O O O Zr Zr O O O", "tags": "11101010110011101010101001111111010100000111000000000001100111001111000111221212221211212222211111112212122121221211212111211122221221122111212211111111111111111111111111", "positions_angstrom": [[1.794, 6.01, 13.772], [7.677, 8.211, 9.947], [9.731, 2.158, 12.261], [5.884, 2.443, 5.72], [0.642, 1.614, 11.69], [0.564, 1.267, 5.635], [7.046, 1.858, 12.193], [8.22, 1.629, 8.52], [8.914, 6.017, 9.564], [3.112, 5.858, 10.354], [4.979, 0.571, 7.485], [3.121, 4.092, 7.902], [6.621, 8.705, 12.52], [0.415, 8.985, 9.962], [1.067, 7.989, 12.261], [8.508, 2.124, 5.48], [9.137, 9.084, 11.907], [9.2, 8.319, 6.097], [1.61, 8.208, 9.213], [8.0, 7.351, 5.491], [5.581, 0.777, 10.2], [5.835, 0.018, 8.738], [7.814, 8.189, 11.582], [1.862, 1.843, 8.997], [3.276, 1.653, 5.851], [4.317, 8.003, 9.198], [8.442, 1.94, 10.04], [3.553, 4.927, 9.156], [10.388, 5.609, 11.833], [0.56, 6.598, 12.925], [8.23, 4.134, 11.382], [1.793, 6.696, 9.861], [7.012, 6.582, 7.768], [8.903, 5.568, 11.138], [3.934, 6.487, 6.389], [3.031, 8.951, 9.494], [9.583, 1.3, 7.716], [5.411, 6.386, 5.695], [4.66, 1.943, 6.669], [0.157, 7.94, 5.448], [6.974, 6.236, 6.167], [0.808, 0.064, 12.108], [3.085, 2.244, 9.996], [8.346, 2.538, 11.519], [1.915, 0.639, 7.905], [9.534, 1.0, 6.113], [1.792, 3.168, 8.034], [2.84, 7.321, 5.53], [8.152, 7.243, 8.728], [7.395, 0.229, 8.332], [2.162, 9.77, 5.644], [4.149, 7.168, 7.831], [7.429, 4.682, 5.848], [3.195, 5.057, 6.614], [1.643, 8.293, 6.027], [4.995, 0.344, 12.865], [4.334, 6.956, 10.474], [9.048, 9.944, 5.846], [7.467, 2.858, 7.762], [8.005, 6.629, 11.957], [2.93, 4.719, 11.5], [5.55, 1.38, 11.73], [4.41, 3.12, 7.759], [1.981, 0.748, 6.26], [3.134, 3.079, 11.415], [0.642, 1.671, 10.051], [5.552, 8.967, 8.962], [1.889, 2.471, 12.273], [7.337, 3.072, 6.154], [9.196, 7.953, 7.7], [1.437, 8.235, 7.624], [0.211, 9.174, 11.566], [6.004, 1.743, 18.372], [8.129, 7.935, 18.275], [2.212, 0.541, 24.124], [0.46, 6.94, 24.549], [5.443, 6.933, 19.838], [2.215, 9.788, 22.54], [3.882, 3.07, 20.97], [5.713, 9.795, 22.537], [9.211, 0.542, 24.122], [5.712, 7.268, 22.738], [5.576, 2.357, 20.16], [5.712, 0.545, 24.121], [7.458, 8.37, 20.907], [7.248, 2.74, 15.81], [5.712, 2.018, 22.731], [3.935, 9.249, 17.172], [7.463, 8.382, 23.02], [7.463, 4.5, 24.494], [5.712, 5.794, 24.125], [0.464, 3.127, 23.022], [3.963, 4.499, 24.497], [0.292, 7.0, 18.779], [4.007, 5.018, 17.888], [2.091, 3.724, 20.198], [5.657, 9.207, 18.152], [2.749, 5.586, 19.607], [3.013, 3.283, 18.418], [3.602, 0.753, 16.815], [0.462, 4.497, 24.494], [9.213, 7.263, 22.728], [4.689, 3.621, 16.547], [7.465, 6.942, 24.547], [1.874, 1.544, 19.786], [7.463, 3.132, 23.02], [2.212, 7.26, 22.734], [0.73, 8.311, 20.854], [3.961, 8.38, 23.024], [9.305, 7.856, 19.873], [7.463, 9.75, 24.495], [0.461, 9.747, 24.491], [7.308, 3.272, 20.819], [2.212, 2.01, 22.733], [3.898, 8.647, 15.171], [2.33, 5.277, 16.524], [3.96, 6.94, 24.552], [6.422, 5.472, 20.604], [9.213, 2.014, 22.733], [6.092, 10.344, 15.655], [0.268, 3.41, 20.973], [2.021, 7.485, 19.435], [3.962, 3.131, 23.022], [2.73, 10.443, 20.576], [4.643, 0.445, 20.338], [9.208, 3.803, 19.764], [2.212, 5.791, 24.126], [5.712, 4.546, 22.539], [3.962, 1.69, 24.548], [3.964, 9.749, 24.498], [1.99, 1.672, 17.65], [7.461, 1.692, 24.546], [9.21, 9.791, 22.537], [8.285, 0.249, 17.522], [5.656, 8.868, 20.199], [9.213, 4.54, 22.536], [0.462, 1.689, 24.552], [9.206, 8.691, 15.747], [7.522, 9.032, 16.862], [3.733, 8.53, 20.878], [9.212, 5.793, 24.12], [8.352, 5.707, 20.081], [0.463, 8.377, 23.02], [2.214, 4.539, 22.541], [10.055, 6.357, 16.317], [5.514, 1.9, 16.543], [1.158, 8.083, 15.507], [6.592, 7.66, 15.439], [9.432, 0.536, 18.522], [0.222, 0.673, 17.717], [9.077, 1.841, 19.242], [9.552, 9.885, 19.509], [1.258, 2.762, 16.243], [5.5, 9.355, 14.027], [2.558, 9.521, 18.755], [4.618, 2.707, 11.912], [6.044, 6.232, 15.73], [0.431, 4.04, 18.653], [3.253, 7.36, 17.536], [8.084, 3.979, 16.069], [10.2, 7.579, 15.449], [9.897, 7.094, 13.985], [9.374, 3.964, 15.277], [7.221, 5.218, 15.442], [5.458, 4.308, 19.325], [2.808, 6.783, 15.3], [0.399, 4.465, 16.699], [5.677, 6.108, 17.19], [4.814, 6.039, 14.841], [8.474, 4.193, 17.543]]}, "structure_after_r2SCAN": {"cell_angstrom": [10.5, 10.5, 30.0], "elements": "O O O O Si O O Si O Si O Si O O O O O Si Si O O Si Si Si O Si O O O Si O O O Si Si O O O Si O Si O O Si O Si O O Si O O O O O Si O O O O O O Si O Si Si O O O Si O O Si O O Hf O O O O O Hf O Hf Hf O O O Hf Hf O Hf Hf O O Hf Hf O O O O O O O O O Hf O O Hf Hf O O O O O O O Hf O O O Hf Hf Hf O Hf Hf O O O Hf O O O Hf O O O Hf O Hf O Hf O O Zr O O P O O O O Zr O O P O O P P O O O O Zr Zr O O O", "tags": "11101010110011101010101001111111010100000111000000000001100111001111000111221212221211212222211111112212122121221211212111211122221221122111212211111111111111111111111111", "positions_angstrom": [[1.776, 5.954, 13.698], [7.688, 8.225, 9.927], [9.73, 2.148, 12.256], [5.884, 2.443, 5.72], [0.644, 1.605, 11.692], [0.564, 1.267, 5.635], [7.042, 1.841, 12.181], [8.22, 1.629, 8.52], [8.895, 6.003, 9.544], [3.115, 5.853, 10.341], [4.979, 0.571, 7.485], [3.121, 4.092, 7.902], [6.601, 8.721, 12.431], [0.41, 8.984, 9.949], [1.071, 7.97, 12.226], [8.508, 2.124, 5.48], [9.145, 9.072, 11.904], [9.2, 8.319, 6.097], [1.611, 8.208, 9.211], [8.0, 7.351, 5.491], [5.573, 0.799, 10.179], [5.835, 0.018, 8.738], [7.823, 8.187, 11.556], [1.862, 1.843, 8.997], [3.276, 1.653, 5.851], [4.314, 8.003, 9.197], [8.45, 1.938, 10.036], [3.566, 4.922, 9.151], [10.38, 5.591, 11.764], [0.553, 6.568, 12.861], [8.208, 4.121, 11.379], [1.797, 6.69, 9.84], [7.012, 6.582, 7.768], [8.879, 5.552, 11.115], [3.934, 6.487, 6.389], [3.029, 8.95, 9.504], [9.583, 1.3, 7.716], [5.411, 6.386, 5.695], [4.66, 1.943, 6.669], [0.157, 7.94, 5.448], [6.974, 6.236, 6.167], [0.817, 0.052, 12.101], [3.086, 2.241, 9.996], [8.345, 2.527, 11.517], [1.915, 0.639, 7.905], [9.534, 1.0, 6.113], [1.792, 3.168, 8.034], [2.84, 7.321, 5.53], [8.152, 7.243, 8.728], [7.395, 0.229, 8.332], [2.162, 9.77, 5.644], [4.149, 7.168, 7.831], [7.429, 4.682, 5.848], [3.195, 5.057, 6.614], [1.643, 8.293, 6.027], [4.953, 0.344, 12.81], [4.334, 6.95, 10.468], [9.048, 9.944, 5.846], [7.467, 2.858, 7.762], [7.993, 6.624, 11.929], [2.923, 4.714, 11.482], [5.544, 1.388, 11.708], [4.41, 3.12, 7.759], [1.981, 0.748, 6.26], [3.132, 3.077, 11.415], [0.648, 1.672, 10.055], [5.546, 8.971, 8.969], [1.894, 2.462, 12.275], [7.337, 3.072, 6.154], [9.196, 7.953, 7.7], [1.437, 8.235, 7.624], [0.214, 9.168, 11.553], [6.01, 1.697, 18.189], [8.152, 7.887, 18.154], [2.254, 0.464, 23.972], [0.502, 6.863, 24.396], [5.467, 6.847, 19.689], [2.258, 9.711, 22.387], [3.926, 2.982, 20.815], [5.755, 9.718, 22.384], [9.253, 0.466, 23.97], [5.755, 7.192, 22.585], [5.613, 2.276, 19.991], [5.754, 0.468, 23.968], [7.487, 8.292, 20.76], [7.262, 2.692, 15.605], [5.754, 1.942, 22.578], [3.926, 9.212, 17.055], [7.506, 8.305, 22.868], [7.505, 4.423, 24.341], [5.754, 5.718, 23.972], [0.506, 3.051, 22.87], [4.006, 4.422, 24.344], [0.318, 6.89, 18.679], [4.048, 4.956, 17.758], [2.142, 3.631, 20.043], [5.654, 9.129, 18.012], [2.779, 5.506, 19.466], [3.052, 3.212, 18.259], [3.615, 0.712, 16.677], [0.504, 4.421, 24.341], [9.255, 7.186, 22.575], [4.712, 3.591, 16.389], [7.508, 6.865, 24.394], [1.913, 1.471, 19.621], [7.505, 3.055, 22.867], [2.254, 7.184, 22.581], [0.78, 8.267, 20.707], [4.003, 8.303, 22.871], [9.342, 7.791, 19.741], [7.505, 9.673, 24.342], [0.503, 9.67, 24.338], [7.343, 3.197, 20.666], [2.255, 1.934, 22.58], [3.871, 8.604, 15.067], [2.323, 5.225, 16.423], [4.002, 6.864, 24.4], [6.46, 5.393, 20.449], [9.256, 1.937, 22.58], [6.098, 10.29, 15.534], [0.318, 3.341, 20.821], [2.056, 7.4, 19.286], [4.004, 3.054, 22.869], [2.742, 10.365, 20.42], [4.663, 0.36, 20.172], [9.259, 3.724, 19.634], [2.254, 5.714, 23.973], [5.754, 4.47, 22.386], [4.004, 1.614, 24.396], [4.006, 9.672, 24.345], [1.992, 1.641, 17.476], [7.503, 1.615, 24.393], [9.252, 9.714, 22.384], [8.286, 0.186, 17.398], [5.684, 8.776, 20.046], [9.255, 4.464, 22.383], [0.504, 1.612, 24.399], [9.219, 8.66, 15.654], [7.519, 8.973, 16.75], [3.757, 8.451, 20.718], [9.254, 5.717, 23.967], [8.384, 5.627, 19.918], [0.505, 8.3, 22.867], [2.257, 4.463, 22.388], [10.035, 6.314, 16.238], [5.52, 1.863, 16.359], [1.162, 8.022, 15.436], [6.596, 7.614, 15.307], [9.444, 0.475, 18.38], [0.226, 0.636, 17.565], [9.077, 1.77, 19.114], [9.593, 9.821, 19.36], [1.281, 2.723, 16.056], [5.458, 9.321, 13.937], [2.555, 9.445, 18.603], [4.625, 2.726, 11.903], [6.058, 6.179, 15.59], [0.45, 3.912, 18.476], [3.294, 7.291, 17.404], [8.099, 3.929, 15.869], [10.2, 7.536, 15.372], [9.886, 7.051, 13.912], [9.387, 3.941, 15.071], [7.226, 5.172, 15.256], [5.479, 4.234, 19.183], [2.816, 6.723, 15.211], [0.389, 4.398, 16.535], [5.729, 6.041, 17.056], [4.815, 6.0, 14.718], [8.497, 4.122, 17.34]]}, "run_times": ["melt and quench of 2 cells with the learned potential PET-MAD, 64 runs (170 atoms): 2,089 to 5,265 s each on 4 vCPUs (AMD EPYC, Intel Xeon).", "r²SCAN relaxation, 128 runs (170 atoms): 126 to 1,198 s each on 16 vCPUs (AMD EPYC, Intel Xeon).", "HSE06 single point, 4 runs (170 atoms): 763 to 935 s each on 16 vCPUs (Intel Xeon)."]}